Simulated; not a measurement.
{"formula": "ZrS", "space_group": "I4_1md", "property": "surface energy and band edges", "of": {"face": "(1 0 1)", "terminations": ["half a plane of S, with Zr at 1.11 Å beneath it as cut", "half a plane of S, with S at 0.83 Å and Zr at 1.38 Å beneath it as cut"]}, "method": {"name": "r²SCAN on a slab, with HSE06 for the band edges that are marked so", "program": "dft", "known_error": "In our tests on ten faces, ionisation energies were on average 0.4 eV off in HSE06 and 0.8 in r²SCAN, and up to 1.1 and 1.7 too low (MgO), and seven faces' affinities 0.3 and 0.4 eV off on average, and up to 0.9 and 1.2; the surface energy is untested."}, "notes": ["The band edges given are the crystal's own.", "The surface stress is rough: in our test on one face of a metal, it went from 0.8 to 1.9 N/m with the mesh and the thickness.", "The cut leaves half of one plane on each side, and a face that ends in a whole plane can have very different values.", "The cut breaks 23.1 Zr–S (2.64 to 2.65 Å) and 9.3 Zr–Zr (3.44 Å) bonds per nm², besides 4.6 Zr–Zr (3.47 Å) contacts, for the two new faces together.", "The slab's two sides differ, so its energy and stress are their means, and any pair of numbers is in the order of the terminations.", "The slab is bare and stoichiometric. A learned potential (PET-OMat) chose its cut and starting positions, from which r²SCAN relaxed it, with its middle held. A reconstruction may have been missed."], "caution": "Some of these results are doubtful; see the notes after them.", "values": {"mean_surface_energy_J_per_m2": 1.74, "ionisation_energy_eV": [3.74, 4.72], "electron_affinity_eV": [3.57, 4.56], "ionisation_energy_hse06_eV": [3.72, 4.76], "electron_affinity_hse06_eV": [3.37, 4.42], "work_function_eV": [3.89, 4.87], "mean_tensile_surface_stress_averaged_over_directions_N_per_m": 1.5, "outer_atoms_move_out_from_slab_middle_A": [{"S": -0.03}, {"S": -0.07}]}, "structure": {"cell": {"a": 3.445, "c": 12.059}, "sites": [["Zr", "4a", 0, 0, 0], ["S", "4a", 0, 0, 0.4165]], "relaxed_in": "r²SCAN", "starting_structure": "a calculated one from the Alexandria database", "slab": {"atoms": 56, "thickness_A": 23.2, "surface_cell": {"a": 3.44, "b": 12.54, "gamma": 90.0}}}, "ground_state": {"method": "r²SCAN", "program": "dft", "energy_above_hull_meV_per_atom": 16, "magnetic_order": "none"}, "notes_on_the_results": {"notes": ["The slab has no gap, because its faces have states of their own or charge passes between them. Moments or a larger reconstruction could open a gap and lower the energy.", "In the slab's middle the Fermi level lies 0.2 eV under the crystal's gap. In a thick crystal, charge would pass between the face and the inside and bend the bands, so the ionisation energy and the affinity may be too low by about as much.", "HSE06 was run on a mesh that is coarse for a slab with no gap, so its band edges are less sure.", "Another cut of this face gives 1.74 J/m², as the mean of its two sides.", "The remaining notes are on the crystal's structure and ground state.", "The crystal lies 16 meV per atom above another structure of this formula, one built by analogy with a form of HfS, in space group P-6m2.", "In r²SCAN, a gap as narrow as this crystal's is often half the real one, or less."]}, "run_times": {"this_property": ["The learned potential PET-OMat, first guess at the structure, which DFT may not use (4 atoms): 8 s on 4 vCPUs (AMD EPYC).", "The learned potential PET-OMat, screening and relaxations of candidate slabs, 3 runs (at most 128 atoms): from 24 s (1 face) to 84 s (12 faces) on 16 vCPUs (Intel Xeon), summing to 2.4 min.", "r²SCAN single point, 10 runs: from 11 s (12 atoms, 36 k-points, cell with vacuum) to 2.2 min (8 atoms, 1,600 k-points) on 4 vCPUs, summing to 8.7 min.", "r²SCAN single point, 18 runs (cell with vacuum): from 8 s (20 atoms, 24 k-points) to 90 s (56 atoms, 80 k-points) on 16 vCPUs (AMD EPYC), summing to 12 min.", "r²SCAN relaxation in a fixed cell, 12 runs (cell with vacuum): from 6 s (12 atoms, 49 k-points, 5 steps) to 84 s (56 atoms, 33 k-points, 5 steps) on 16 vCPUs (AMD EPYC), summing to 6.8 min.", "HSE06 single point with band energies (4 atoms, 243 k-points, bands at 6 k-points): 8 s on 16 vCPUs (AMD EPYC).", "HSE06 single point with band energies, 2 runs (4 atoms, 243 k-points): 20 s (bands at 11 k-points) and 22 s (bands at 10 k-points) on 16 vCPUs (AMD EPYC).", "r²SCAN single point with band energies (4 atoms, 243 k-points, bands at 1 k-point): 6 s on 4 vCPUs (Intel Xeon).", "HSE06 single point, 4 runs (cell with vacuum): from 27 s (12 atoms, 36 k-points) to 2.2 min (40 atoms, 12 k-points) on 16 vCPUs (AMD EPYC), summing to 4.8 min.", "Together these used 7.7 vCPU-hours.", "These runs were for 4 cuts of its faces together."]}}